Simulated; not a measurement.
{"material": "amorphous Nb₂Zr₂O₉ on monolayer WSe₂", "family": "amorphous insulators on monolayer channels", "design": {"channel": "WSe2", "host": "Zr", "guest": "Nb", "share": 0.5, "nitrogen": 0}, "what": "one cell of amorphous Nb₂Zr₂O₉", "formula": "Nb16Zr16O72", "method": "Quenched from the melt with the learned potential PET-MAD, which also gave the vibrations, and relaxed with its cell in r²SCAN (our DFT code). The gap with vibrations is from one snapshot, so its difference from the gap at rest is noisy. A gap is at Γ. It passes over one filled level for every 20 anions, and up to as many empty ones that are spread over fewer than ten atoms. The number of empty levels that are passed over is 0 in r²SCAN, 0 in HSE06, and in dielectric-dependent PBE0 0 at rest and 1 in the snapshot. So those four gaps may not all end on the same level. With no empty level passed over in each, and the same filled ones, the gaps would be 3.46, 4.48, 5.01 and 4.71 eV. Our DFT code is version 0.2.0, and VASP is version 6.6.1, in our patched build r10. PET-MAD gives forces in two ways, as the gradient of its energy and by a quicker direct prediction, which needn't agree with it. This cell was quenched with the gradient, and the glasses in the method's own check against measurements with the direct forces. The optical permittivity is from r²SCAN in VASP.", "check_against_measurements": {"summary": "This method failed its check, against 20 barriers for holes by photoemission on MoS₂ and WS₂ of one or more layers. A change of insulator was 1.31 eV off (root mean square), where 0.5 was allowed and predicting no change gives 1.28. The values were 1.0 eV off, and the worst, one each of TiO₂ and ZnO, 2.5 eV. Three changes of channel on silica were 0.95 eV off, against 0.57. Six conduction edges by internal photoemission were from 0.4 eV too low to 1.4 eV too high. These figures are from before hydrogen was tethered to the anions in the melt. The channel's gap, which the barrier for electrons subtracts, is unchecked, as are the density, the permittivity and the bonds.", "properties": {}}, "caveats": ["By our own rule, a cell is partly crystallised if its cations' strongest Bragg peak is over half a perfect crystal's. Glassy ones have 0.15 to 0.4 of it, and some lie between.", "The hybrid's gaps of these glasses can miss those of real films by about 2 eV either way. Silica's is 9.9 eV against a measured 8.9 (Afanas'ev and Stesmans, 2000)."], "quench_ps": 13.8, "partly_crystallised": false, "density_g_cm3": 4.64, "optical_permittivity_zz": 4.481, "gap_ev": {"r2scan": 3.46, "hse06": 4.481, "dielectric_dependent_pbe0": 5.005, "dielectric_dependent_pbe0_with_vibrations": 4.859}, "cations": {"Nb": {"anions_around": 5.375, "median_bond_angstrom": 1.93}, "Zr": {"anions_around": 6.812, "median_bond_angstrom": 2.147}}, "largest_force_left_ev_angstrom": 0.121, "structure_from_learned_potential": {"lattice_angstrom": [[11.526, 0.0, 0.0], [0.0, 11.526, 0.0], [0.0, 0.0, 11.526]], "sites_fractional": [["O", 0.4488, 0.2553, 0.0617], ["O", 0.6397, 0.8111, 0.7458], ["Zr", 0.7983, 0.8662, 0.8244], ["O", 0.5094, 0.9082, 0.361], ["Nb", 0.3325, 0.352, 0.0874], ["O", 0.8606, 0.7005, 0.0868], ["O", 0.0513, 0.303, 0.4386], ["O", 0.2168, 0.2846, 0.1911], ["O", 0.8369, 0.4454, 0.0369], ["O", 0.6992, 0.2467, 0.0705], ["O", 0.8678, 0.9695, 0.4625], ["O", 0.9392, 0.8988, 0.9311], ["Zr", 0.9211, 0.5442, 0.1468], ["O", 0.3685, 0.4959, 0.9919], ["O", 0.2383, 0.7331, 0.5715], ["Zr", 0.9397, 0.3435, 0.7236], ["Nb", 0.9827, 0.9148, 0.5739], ["O", 0.3113, 0.6354, 0.3671], ["Zr", 0.0581, 0.267, 0.2486], ["O", 0.563, 0.12, 0.7411], ["Zr", 0.5964, 0.4744, 0.6225], ["O", 0.1251, 0.9806, 0.1051], ["Nb", 0.0892, 0.9593, 0.9467], ["Nb", 0.5813, 0.8091, 0.6004], ["O", 0.8453, 0.6348, 0.5066], ["Zr", 0.6861, 0.9592, 0.3853], ["O", 0.0208, 0.1059, 0.3222], ["O", 0.9081, 0.9225, 0.1936], ["O", 0.9872, 0.4303, 0.2632], ["O", 0.4746, 0.5109, 0.7415], ["O", 0.6475, 0.3084, 0.6211], ["O", 0.0696, 0.659, 0.6976], ["O", 0.6959, 0.8705, 0.9863], ["Nb", 0.583, 0.1581, 0.1501], ["O", 0.026, 0.0806, 0.5707], ["O", 0.0719, 0.5247, 0.0552], ["Zr", 0.2878, 0.8636, 0.7291], ["Nb", 0.461, 0.5789, 0.8924], ["O", 0.8207, 0.6845, 0.8366], ["O", 0.7092, 0.7954, 0.2563], ["O", 0.5044, 0.7219, 0.9536], ["Nb", 0.4131, 0.5054, 0.3559], ["Nb", 0.3955, 0.9495, 0.2579], ["O", 0.4179, 0.9134, 0.8533], ["Nb", 0.8428, 0.2549, 0.9935], ["O", 0.5852, 0.2672, 0.2706], ["O", 0.1898, 0.5084, 0.824], ["Nb", 0.6983, 0.6413, 0.3983], ["O", 0.9511, 0.4607, 0.5963], ["O", 0.1093, 0.0911, 0.8571], ["O", 0.1921, 0.8578, 0.8867], ["O", 0.896, 0.8123, 0.6684], ["Zr", 0.4728, 0.0684, 0.6089], ["Zr", 0.7705, 0.5207, 0.8838], ["O", 0.7951, 0.0054, 0.7251], ["O", 0.8582, 0.216, 0.633], ["O", 0.4958, 0.4228, 0.4714], ["O", 0.8201, 0.5811, 0.2931], ["O", 0.8128, 0.1234, 0.9117], ["Zr", 0.0739, 0.9366, 0.2653], ["O", 0.2471, 0.9411, 0.3215], ["O", 0.2633, 0.2013, 0.5554], ["O", 0.0726, 0.5801, 0.4315], ["Zr", 0.727, 0.1652, 0.7476], ["Nb", 0.2196, 0.6069, 0.6893], ["O", 0.43, 0.8706, 0.6132], ["O", 0.0647, 0.8479, 0.4539], ["O", 0.102, 0.2874, 0.6831], ["O", 0.4027, 0.448, 0.2092], ["O", 0.5801, 0.6473, 0.5547], ["Zr", 0.9005, 0.1561, 0.4617], ["O", 0.952, 0.231, 0.1151], ["Nb", 0.7908, 0.8378, 0.1269], ["Nb", 0.194, 0.3384, 0.5186], ["O", 0.8303, 0.3088, 0.4019], ["Nb", 0.0958, 0.4322, 0.9265], ["O", 0.4276, 0.097, 0.2222], ["Nb", 0.5088, 0.8941, 0.9775], ["O", 0.6682, 0.0336, 0.2183], ["O", 0.1217, 0.9255, 0.6773], ["O", 0.3326, 0.6895, 0.7812], ["Zr", 0.1568, 0.1147, 0.6867], ["O", 0.6065, 0.5168, 0.9323], ["O", 0.2467, 0.4744, 0.602], ["Zr", 0.8984, 0.6251, 0.6759], ["O", 0.4153, 0.8715, 0.1135], ["O", 0.7272, 0.1262, 0.4286], ["O", 0.2148, 0.3296, 0.9697], ["O", 0.6162, 0.9702, 0.5539], ["O", 0.5051, 0.1722, 0.4843], ["O", 0.781, 0.329, 0.8373], ["O", 0.3136, 0.0407, 0.6981], ["Nb", 0.164, 0.702, 0.4087], ["O", 0.7078, 0.4773, 0.4584], ["O", 0.1078, 0.7577, 0.2647], ["Zr", 0.902, 0.4702, 0.4261], ["O", 0.951, 0.4997, 0.8205], ["O", 0.2784, 0.3947, 0.3956], ["O", 0.7438, 0.5211, 0.7073], ["O", 0.6981, 0.7969, 0.4688], ["O", 0.5549, 0.6019, 0.329], ["O", 0.9938, 0.302, 0.898], ["Zr", 0.6371, 0.283, 0.4375], ["O", 0.5475, 0.0473, 0.0161]]}, "structure_after_r2scan": {"lattice_angstrom": [[10.978, 0.183, 0.075], [0.183, 11.565, -0.569], [0.075, -0.569, 11.583]], "sites_fractional": [["O", 0.4542, 0.2397, 0.0576], ["O", 0.6399, 0.851, 0.7429], ["Zr", 0.8031, 0.8939, 0.8172], ["O", 0.5032, 0.9358, 0.3506], ["Nb", 0.3296, 0.3458, 0.0715], ["O", 0.8328, 0.6689, 0.0686], ["O", 0.0632, 0.2914, 0.4252], ["O", 0.2037, 0.2925, 0.1611], ["O", 0.7951, 0.4452, 0.0224], ["O", 0.7041, 0.2374, 0.0814], ["O", 0.894, 0.9594, 0.4304], ["O", 0.9155, 0.9136, 0.9638], ["Zr", 0.9093, 0.5067, 0.1389], ["O", 0.3962, 0.4781, 0.9781], ["O", 0.2578, 0.7037, 0.5543], ["Zr", 0.9029, 0.3629, 0.7304], ["Nb", 0.9851, 0.9133, 0.5901], ["O", 0.3233, 0.5814, 0.3711], ["Zr", 0.0506, 0.2134, 0.1972], ["O", 0.5457, 0.1409, 0.7296], ["Zr", 0.5969, 0.4827, 0.6436], ["O", 0.1479, 0.0647, 0.1117], ["Nb", 0.0641, 0.0085, 0.983], ["Nb", 0.569, 0.8221, 0.6027], ["O", 0.8592, 0.6393, 0.5164], ["Zr", 0.6833, 0.9735, 0.3945], ["O", 0.0084, 0.0921, 0.305], ["O", 0.978, 0.8704, 0.1663], ["O", 0.953, 0.3726, 0.2273], ["O", 0.4196, 0.5221, 0.7104], ["O", 0.6636, 0.315, 0.6209], ["O", 0.0893, 0.6463, 0.7014], ["O", 0.6938, 0.861, 0.9811], ["Nb", 0.5762, 0.1755, 0.1675], ["O", 0.0612, 0.0633, 0.5537], ["O", 0.0678, 0.498, 0.0452], ["Zr", 0.2812, 0.8959, 0.7765], ["Nb", 0.4219, 0.5849, 0.8788], ["O", 0.8144, 0.7099, 0.8347], ["O", 0.7378, 0.8755, 0.2275], ["O", 0.4863, 0.7167, 0.9702], ["Nb", 0.4509, 0.4649, 0.3414], ["Nb", 0.3767, 0.984, 0.2629], ["O", 0.434, 0.9354, 0.882], ["Nb", 0.8216, 0.2318, 0.9581], ["O", 0.5606, 0.3231, 0.2853], ["O", 0.2262, 0.5371, 0.8423], ["Nb", 0.7135, 0.6274, 0.4206], ["O", 0.9571, 0.4516, 0.5912], ["O", 0.0689, 0.0956, 0.8572], ["O", 0.1789, 0.8973, 0.9224], ["O", 0.9133, 0.8053, 0.6852], ["Zr", 0.4366, 0.0836, 0.6118], ["Zr", 0.7642, 0.5664, 0.9023], ["O", 0.8388, 0.9967, 0.6742], ["O", 0.9086, 0.2086, 0.641], ["O", 0.503, 0.4217, 0.4939], ["O", 0.8276, 0.5723, 0.2983], ["O", 0.7786, 0.0898, 0.871], ["Zr", 0.0591, 0.9117, 0.3187], ["O", 0.2286, 0.9758, 0.3418], ["O", 0.2677, 0.1986, 0.5777], ["O", 0.0668, 0.5488, 0.3853], ["Zr", 0.722, 0.1526, 0.6947], ["Nb", 0.2506, 0.6081, 0.6736], ["O", 0.4096, 0.887, 0.6274], ["O", 0.058, 0.8092, 0.4663], ["O", 0.099, 0.3245, 0.7363], ["O", 0.391, 0.4509, 0.1877], ["O", 0.5949, 0.6532, 0.5818], ["Zr", 0.9215, 0.1496, 0.4615], ["O", 0.9423, 0.1574, 0.0596], ["Nb", 0.8268, 0.8326, 0.0963], ["Nb", 0.2178, 0.3226, 0.4924], ["O", 0.829, 0.2859, 0.4023], ["Nb", 0.1127, 0.4338, 0.8939], ["O", 0.4099, 0.1321, 0.2428], ["Nb", 0.5115, 0.8821, 0.0015], ["O", 0.6621, 0.1172, 0.2972], ["O", 0.1198, 0.9168, 0.6878], ["O", 0.3337, 0.7211, 0.7858], ["Zr", 0.1327, 0.1476, 0.7044], ["O", 0.5913, 0.5374, 0.8443], ["O", 0.2268, 0.4649, 0.5787], ["Zr", 0.9119, 0.6255, 0.6829], ["O", 0.3893, 0.8873, 0.1216], ["O", 0.7407, 0.1216, 0.5036], ["O", 0.2271, 0.3226, 0.9335], ["O", 0.6009, 0.9756, 0.5595], ["O", 0.4986, 0.1695, 0.4863], ["O", 0.7534, 0.295, 0.8187], ["O", 0.2929, 0.0689, 0.7391], ["Nb", 0.175, 0.6657, 0.3994], ["O", 0.7227, 0.4735, 0.477], ["O", 0.1601, 0.7511, 0.2752], ["Zr", 0.9146, 0.4439, 0.4219], ["O", 0.9528, 0.5165, 0.8357], ["O", 0.3167, 0.3404, 0.3746], ["O", 0.7708, 0.5082, 0.7207], ["O", 0.6757, 0.7952, 0.4524], ["O", 0.5713, 0.5793, 0.335], ["O", 0.9607, 0.311, 0.9042], ["Zr", 0.6334, 0.27, 0.4422], ["O", 0.569, 0.028, 0.0878]]}, "run_times": ["r²SCAN and HSE06 on the channel in our DFT code, 2 runs (3 to 12 atoms): 24 to 45 s each on 16 vCPUs (AMD EPYC, Intel Xeon).", "melt and quench of the film with PET-MAD, 16 runs (129 atoms): 1,500 to 3,827 s each on 4 vCPUs (AMD EPYC, Intel Xeon).", "relaxation of the sheet on the film with PET-MAD and D3, 16 runs (165 atoms): 243 to 749 s each on 4 vCPUs (AMD EPYC, Intel Xeon).", "r²SCAN+rVV10 relaxation of the stack in our DFT code, 16 runs (165 atoms): 70 to 288 s each on 16 vCPUs (AMD EPYC, Intel Xeon).", "melt, quench and vibrations of the glass with PET-MAD, on its energy's gradient, 6 runs (104 atoms): 2,337 to 2,603 s each on 4 vCPUs (Intel Xeon).", "r²SCAN relaxation of the glass in our DFT code, 6 runs (104 atoms): 203 to 690 s each on 16 vCPUs (AMD EPYC, Intel Xeon).", "levels of the glass in our DFT code, once with HSE06 and twice with dielectric-dependent PBE0, 6 runs (104 atoms): 228 to 450 s each on 16 vCPUs (AMD EPYC, Intel Xeon)."]}